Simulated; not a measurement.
{"formula": "CaNi4In", "space_group": "F-43m", "property": "magnetic ordering temperature, exchange couplings and magnons", "method": {"name": "r²SCAN linear response, with a classical Monte Carlo", "program": "The DFT code and UppASD 6.0.2"}, "notes": ["The spins are turned slightly, with all the electrons free to relax, and the energy is mapped on E = −Σ J e·e over pairs of unit vectors, so a positive J favours parallel spins.", "The Curie–Weiss temperature is much rougher than an ordering temperature, and can have the wrong sign where couplings compete.", "A coupling's neighbours are the number of such pairs that an atom of its first site has, on average."], "caution": "Some of these results are doubtful; see the notes after them.", "structure": {"cell": {"a": 6.978}, "sites": [["Ca", "4a", 0, 0, 0], ["Ni", "16e", 0.6239, 0.6239, 0.6239], ["In", "4c", 0.25, 0.25, 0.25]], "relaxed_in": "r²SCAN", "starting_structure": "a calculated one from the Open Quantum Materials Database"}, "values": {"curie_temperature_K": 35, "mean_field_temperature_K": 61, "curie_weiss_temperature_K": 61, "model_keeps_the_order": true, "magnon_bandwidth_meV": 304, "mean_spins_with_what_they_induce_μB": {"Ni": 0.18}, "chief_couplings": [{"pair": "Ni–Ni", "distance_Å": 2.45, "neighbours": 3, "J_meV": 2.53}, {"pair": "Ni–Ni", "distance_Å": 2.49, "neighbours": 3, "J_meV": 2.46}, {"pair": "Ni–Ni", "distance_Å": 4.27, "neighbours": 12, "J_meV": 0.31}, {"pair": "Ni–Ni", "distance_Å": 4.93, "neighbours": 6, "J_meV": -0.43}, {"pair": "Ni–Ni", "distance_Å": 4.93, "neighbours": 6, "J_meV": 0.04}, {"pair": "Ni–Ni", "distance_Å": 6.51, "neighbours": 12, "J_meV": 0.12}, {"pair": "Ni–Ni", "distance_Å": 7.4, "neighbours": 6, "J_meV": -0.46}, {"pair": "Ni–Ni", "distance_Å": 7.4, "neighbours": 12, "J_meV": 0.06}, {"pair": "Ni–Ni", "distance_Å": 9.87, "neighbours": 6, "J_meV": -0.21}, {"pair": "Ni–Ni", "distance_Å": 9.87, "neighbours": 6, "J_meV": -0.02}]}, "ground_state": {"method": "r²SCAN", "program": "dft", "energy_above_hull_meV_per_atom": 22, "magnetic_order": "ferromagnetic", "kind_of_order_is_decided_in_this_method": false}, "notes_on_the_results": {"notes": ["No d or f shell in it has a moment of over 0.25 μB, so the model takes the atoms with the largest moments for its spins. Such moments needn't act as rigid spins, so its temperatures may be far off.", "In this calculation it is a metal.", "All of one atom's couplings add up to: Ni +15.9 meV. The model fades them out between 12 and 24 Å, and each sum is of the faded ones, though the chief couplings are given whole.", "In the model this order is stable against every small turn, so no spiral, canting or other order lies lower.", "Moments this small change their size as they turn, which the model leaves out, so the temperatures may be wrong by a factor of two or more. Couplings that oppose this order cancel 39% of those that favour it. The Monte Carlo's figure is sensitive to errors in that share.", "The magnons are from linear spin-wave theory without anisotropy, and the stiffness D of ħω = Dq² is 101 meV Å². That is an exchange stiffness A of 0.33 pJ/m. But the long waves depend too much on distant couplings for that to be given as a value. The higher magnons would be broadened by the electrons' spin flips. The model holds these small moments at a fixed size, so its magnons may be far off.", "The response is on a k-mesh of 1,024 points, with a smearing of 0.1 eV.", "A metal's distant couplings converge slowly. In our test on 142 metals of up to 16 atoms, by the force theorem, a k-mesh 1.5 times as fine, with the couplings faded out by 36 Å, changed the mean-field temperature by a median 1%. It changed those stiffnesses and magnon speeds that we would give as values by a median 3%, and one in ten by over 14%, and it reversed the order's stability against small turns in 9 of the metals.", "The remaining notes are on the crystal's structure and ground state.", "The magnetic order is undecided, since the lowest states are too close to rank with confidence. DFT often gives a metal weak moments that the real one lacks, so this one's may not be real."]}, "run_times": {"this_property": ["r²SCAN single point (6 atoms, 6×6×6 k-mesh, spin-polarised, light settings): 7 s on 4 vCPUs (AMD EPYC).", "r²SCAN single point with exchange couplings (6 atoms, 1,024 k-points, spin-polarised): 14 min on 8 vCPUs (Intel Xeon).", "UppASD, classical Heisenberg Monte Carlo temperature scan with the model's ground state and spin waves (4 spins and 5,416 couplings per cell, supercells of some thousands of spins): 8.4 min on 4 vCPUs (AMD EPYC).", "Together these used 2.4 vCPU-hours."]}}